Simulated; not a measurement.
{"step": "IrO(cod)* → Ir(cod)* + O*", "abbreviations": {"cod": "1,5-cyclooctadiene, C8H12"}, "face": "Ir(100)", "about": "Part of a network of reactions for the thermal atomic layer deposition of Ir on itself. The slab was cut from the crystal at rev-vdW-DF2's lattice (a = 3.859 Å), and is 7.7 Å thick, with its lowest 60% of atoms held. In rev-vdW-DF2 its surface energy is 22% above that of the lowest face that was tried, (111). In rev-vdW-DF2's tests of this slab with Cl, CO and an adatom, a finer k-mesh than the energies' moved an energy of adsorption by up to 0.009 eV (0.5%), a wider cell (where the site was the same) by 0.02 eV (0.9%), and more held layers by 0.06 eV (3.3%), where the percentages are of those energies' mean size. This face is as it was cut. A real clean Ir(100) takes on a denser, nearly hexagonal top layer, which many adsorbates undo, and which wasn't calculated.", "method": "Plane-wave PAW DFT in our DFT code. rev-vdW-DF2 made the structures and vibrations, from starts that learned potentials proposed, and r²SCAN+rVV10, optB88-vdW and RPBE are single points on those structures. optB88-vdW is close kin to rev-vdW-DF2, so their agreement shows little, and RPBE has no dispersion, so it binds large fragments too weakly. A star marks what is adsorbed. Each fragment is alone in its cell on a clean face, where a film that grows is crowded and rough. Energies are electronic, with no zero-point energy unless they say so. The slab is Ir125, with its lowest 75 atoms held, in a cell of 1.86 nm² by 27.5 Å, with a dipole correction. Its k-mesh is 2×2 shifted for structures and 3×3 shifted for energies, which are extrapolated from a Gaussian smearing of 0.2 eV. Each energy had a search for lower electronic states. rev-vdW-DF2's also tested for a magnet, and the other methods have spin only where it found one. Wavenumbers are with the slab held still, so by the reduced mass the stretch of a bond to one of its atoms is too low, by up to about half where that atom is much the lighter. Reactants and products are each at their lowest found, and apart, from runs that aren't among those timed here. Atoms count as bonded within 1.22 times the sum of their covalent radii plus 0.1 Å, and hollows of different stacking aren't told apart.", "search": "The learned potential PET-MAD began 18 scans and 40 guesses with the bonds half made, and refined the lowest, which it also tried at 24 other places. Another learned potential climbed from 32 copies of the lowest tops. DFT tried 3 of the lowest paths, and a lower one may exist. Moves between sites and conformers are taken to be faster than the step. One calculator jumped between all these structures, which is the likely cause of any warning on its trajectory's energy.", "known_errors": ["Against 15 barriers of small molecules on Ru, Rh, Ir and NiAl, derived from measurements (three are those of functionals that match molecular beams, one of them RPBE), the mean absolute error was 0.41 eV (46% of the mean size) in rev-vdW-DF2, 0.50 (55%) in r²SCAN+rVV10, 0.35 (39%) in optB88-vdW and 0.16 (18%) in RPBE. On average rev-vdW-DF2 put the 7 from the gas 0.56 eV (77%) too low, the 5 splittings on the surface 0.29 eV (31%) too low and the 3 recombinations 0.28 eV (22%) too high. In rev-vdW-DF2, 29 differences between them of over 0.2 eV (0.87 on average) were 58% off, and 86% had the right sign. So rev-vdW-DF2 missed our pass mark (0.2 eV and 25%, with differences under 50% off and 85% right in sign). RPBE met it. Trends between faces are barely tested. No measured case had a halogen, a precursor or a large ligand, or was on Mo or a silicide.", "In all 26 whole reactions that were checked against tabulated enthalpies (of metal halides, carbonyls and RuO₄), all four methods put the way from the gaseous precursor to the film too far uphill, by a mean 1.6 to 1.9 eV a molecule (47% to 57% of the mean size). Their spread doesn't show this error, and how it's shared among the steps is unknown.", "A random 162 steps were searched again on PET-MAD alone, about three times as hard and from another seed. In rev-vdW-DF2 its top was over 0.1 eV lower (about 14% of a typical barrier) in 24, and that much higher in 11. Only 10 of the lower ones were converged saddles that lead to the products, and those were at most 0.5 eV lower.", "As a test of the program alone, VASP made r²SCAN+rVV10 single points on the same structures for 1099 steps of smaller fragments without spin. Its barriers differed from our DFT code's by a mean 0.004 eV (0.6% of their mean size), and by at most 0.03."], "outcome": "The top is a saddle that was converged on DFT's forces, with a negative curvature along its mode. DFT relaxations from its two sides gave the structures before and after it. Those could stop at 0.05 eV/Å, so either may be a shelf and no true minimum.", "top_above_the_reactants_eV": {"rev-vdW-DF2": 0.39, "r²SCAN+rVV10": 0.46, "optB88-vdW": 0.36, "RPBE": 0.37, "range": "0.10 eV, 25% of their mean size (0.10 eV without RPBE)"}, "reaction_energy_eV": {"rev-vdW-DF2": -0.42, "r²SCAN+rVV10": -0.38, "optB88-vdW": -0.46, "RPBE": -0.56, "range": "0.18 eV, 40% of their mean size (0.08 eV without RPBE)", "signs": "agree"}, "rates": {"about": "By transition-state theory, at kT/h over the highest in free energy of the top and the two sides, with no tunnelling, diffusion or count of equivalent paths. Where two fragments meet, a constant is per site, and is to be multiplied by both coverages. The adsorbate's atoms vibrate harmonically on a rigid slab, with imaginary modes and those under 50 cm⁻¹ raised to that, which understates the entropy of what is loosely bound.", "°C": [200, 300, 400], "forward": {"rev-vdW-DF2_zero_point_change_to_the_top_eV": -0.04, "rev-vdW-DF2_prefactor_over_the_top_at_300_°C_per_s": "1.1e+13", "log10_rate_constant_per_s": {"rev-vdW-DF2": [9.2, 9.9, 10.4], "r²SCAN+rVV10": [8.5, 9.3, 9.9], "optB88-vdW": [9.5, 10.2, 10.6], "RPBE": [9.4, 10.1, 10.6], "range": [1.0, 0.9, 0.7], "range_without_RPBE": [1.0, 0.9, 0.7]}}, "backward": {"rev-vdW-DF2_zero_point_change_to_the_top_eV": -0.02, "rev-vdW-DF2_prefactor_over_the_top_at_300_°C_per_s": "4.5e+12", "log10_rate_constant_per_s": {"rev-vdW-DF2": [4.2, 5.7, 6.7], "r²SCAN+rVV10": [3.9, 5.5, 6.5], "optB88-vdW": [4.1, 5.6, 6.7], "RPBE": [2.9, 4.6, 5.8], "range": [1.3, 1.1, 0.9], "range_without_RPBE": [0.3, 0.2, 0.2]}}}, "in_rev-vdW-DF2": {"apart": {"IrO(cod)*": "Ir to 4 Ir; O to 2 Ir", "Ir(cod)*": "Ir to 4 Ir", "O*": "O to 2 Ir"}, "along_the_path": {"before": {"eV_against_the_top_on_the_structures_mesh": -0.38, "parting_Ir1–O22_Å": 2.05, "bonded": "Ir to 4 Ir; O to 2 Ir"}, "top": {"eV_against_the_top_on_the_structures_mesh": 0.0, "parting_Ir1–O22_Å": 2.63, "bonded": "Ir to 4 Ir; O to 2 Ir"}, "after": {"eV_against_the_top_on_the_structures_mesh": -0.69, "parting_Ir1–O22_Å": 3.35, "bonded": "Ir to 4 Ir; O to 2 Ir"}}, "at_the_top": {"bonds_to_the_slab_Å": {"Ir1–Ir(s)": [2.62, 2.67, 2.68, 2.75], "O22–Ir(s)": [2.02, 2.15]}, "own_bonds_Å": {"Ir1–C2": 2.22, "Ir1–C4": 2.21, "C2–C4": 1.41, "C4–C6": 1.51, "C6–C9": 1.54, "Ir1–C12": 2.18, "C9–C12": 1.51, "Ir1–C14": 2.19, "C12–C14": 1.42, "C14–C16": 1.52, "C2–C19": 1.51, "C16–C19": 1.54}, "bader_charge_e": -0.38, "bader_charges_e": {"Ir1": 0.29, "C2": -0.08, "C4": -0.1, "C6": 0.05, "C9": 0.05, "C12": -0.09, "C14": -0.08, "C16": 0.05, "C19": 0.05, "O22": -0.79}, "work_function_eV": {"clean": 5.81, "with_it": 4.91}, "d_band_centre_of_the_bonded_atoms_when_clean_eV": -2.03, "largest_move_of_a_slab_atom_Å": 0.13, "wavenumbers_cm-1": "172i 44 56 63 76 106 108 166 175 222 231 242 302 324 357 421 445 454 487 532 664 681 766 780 815 818 846 855 875 950 956 974 982 992 1053 1074 1142 1159 1168 1203 1213 1221 1281 1286 1318 1323 1353 1357 1409 1417 1436 1443 1460 1467 2904 2905 2951 2958 2960 2965 2972 2993 3002 3009 3011 3029", "structure_Å": "Ir1 0.00 0.00 1.90; C2 1.78 -0.13 3.20; H3 2.66 0.18 2.62; C4 0.93 0.89 3.69; H5 1.16 1.91 3.36; C6 0.07 0.78 4.94; H7 0.08 1.75 5.46; H8 0.51 0.05 5.63; C9 -1.38 0.41 4.58; H10 -1.90 -0.02 5.46; H11 -1.93 1.32 4.31; C12 -1.47 -0.55 3.42; H13 -2.45 -0.59 2.94; C14 -0.61 -1.66 3.19; H15 -1.02 -2.45 2.54; C16 0.50 -2.13 4.12; H17 0.57 -3.22 4.04; H18 0.21 -1.92 5.16; C19 1.87 -1.52 3.79; H20 2.52 -1.50 4.68; H21 2.38 -2.15 3.04; O22 -0.22 2.53 1.24; Ir(s) -1.48 1.45 0.09; Ir(s) -1.44 -1.26 0.02; Ir(s) 1.29 1.52 0.12; Ir(s) 1.32 -1.29 0.04"}}, "notes": ["Whatever has over nine atoms other than H is in a wider cell than the rest. Each energy is taken against its own cell's clean slab."], "run_times": ["a search for a fragment's poses with the learned potential PET-MAD (147 atoms): 1,083 s on 16 vCPUs (Intel Xeon).", "a search for a step's saddles with the learned potential PET-MAD (147 atoms): 1,596 s on 16 vCPUs (AMD EPYC).", "rev-vdW-DF2 search for a saddle and its ends in our DFT code, with the learned potential PET-MAD choosing the steps (147 atoms): 6,054 s on 16 vCPUs (Intel Xeon).", "rev-vdW-DF2 relaxation of a slab in our DFT code (125 atoms): 186 s on 16 vCPUs (Intel Xeon).", "a run of our DFT code that needed more memory, 2 runs (125 to 147 atoms): 365 to 458 s each on 16 vCPUs (Intel Xeon).", "rev-vdW-DF2 single point on a slab in our DFT code, with a search for lower electronic states, 2 runs (125 to 147 atoms): 879 to 1,316 s each on 32 vCPUs (AMD EPYC, Intel Xeon).", "r²SCAN+rVV10 single point on a slab in our DFT code, with a search for lower electronic states, 2 runs (125 to 147 atoms): 524 to 1,013 s each on 16 vCPUs (AMD EPYC, Intel Xeon).", "optB88-vdW single point on a slab in our DFT code, with a search for lower electronic states, 2 runs (125 to 147 atoms): 178 to 441 s each on 16 vCPUs (AMD EPYC, Intel Xeon).", "RPBE single point on a slab in our DFT code, with a search for lower electronic states, 2 runs (125 to 147 atoms): 156 to 165 s each on 16 vCPUs (AMD EPYC).", "rev-vdW-DF2 single point on a slab in our DFT code, with a search for lower electronic states (125 atoms): 92 s on 16 vCPUs (AMD EPYC).", "searches for saddles and their ends with a learned potential, and not DFT (147 atoms): 25 s on one shared H100.", "rev-vdW-DF2 force constants of an adsorbate by finite differences in our DFT code, 4 runs (147 atoms): 1,426 to 5,224 s each on 16 vCPUs (AMD EPYC, Intel Xeon)."]}